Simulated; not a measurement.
{"formula": "Sm4GaSbS9", "space_group": "Aea2", "property": "band gap", "method": {"name": "HSE06, without phonons or spin–orbit coupling, but for the values that name the coupling", "program": "our DFT code", "known_error": "In our tests on six semiconductors with 4f electrons in the core, HSE06's gap was narrower than the measured one, mostly an edge of absorption, by 0.35 eV on average and by up to 0.6."}, "notes": ["HSE06's band edges were sought on its k-mesh, at points where the ground state's bands lie at or near their edges, and where its own levels pointed to a narrower gap. So a place that symmetry doesn't fix is usually taken from those bands, and is only rough.", "Real 4f levels can lie within the gap, and absorb light below it.", "Coordinates of k are in the reciprocal axes of the conventional cell.", "The remaining notes are on the crystal's structure and ground state.", "Sm is calculated as trivalent, with its 4f electrons held in the core, so their moment and levels are left out. Its PAW file is pslibrary's, regenerated with an added f projector that was set by agreement with VASP.", "Sm's empty 4f level may really lie below the conduction band, and narrow the gap.", "The ground state's values with spin–orbit coupling are our DFT code's without it, plus the changes that VASP finds in r²SCAN, since our DFT code can't add it with our PAW files that hold 4f electrons in the core."], "values": {"band_gap_eV": 3.08, "gap_type": "indirect", "valence_top_at": "near k = (0.33, 0, 0)", "conduction_bottom_at": "Γ", "least_direct_gap_eV": 3.13, "least_direct_gap_at": "near k = (0.33, 0, 0)", "band_gap_with_spin_orbit_eV": 3.03, "least_direct_gap_with_spin_orbit_eV": 3.07}, "measured": ["Measured: band gap 2.23 eV (orthorhombic).", "Measured: optical gap 2.23 eV (orthorhombic)."], "structure": {"cell": {"a": 13.695, "b": 14.084, "c": 14.335}, "sites": [["Sm", "8b", 0.1, 0.1726, 0], ["Sm", "8b", 0.1042, 0.1105, 0.45], ["Sm", "8b", 0.1836, 0.1663, 0.7178], ["Sm", "8b", 0.1864, 0.391, 0.4904], ["Ga", "8b", 0.0917, 0.3956, 0.2271], ["Sb", "8b", 0.1137, 0.4218, 0.7636], ["S", "4a", 0, 0, 0.0067], ["S", "4a", 0, 0, 0.6375], ["S", "8b", 0.0081, 0.1922, 0.8203], ["S", "8b", 0.0692, 0.2533, 0.5752], ["S", "8b", 0.0806, 0.0927, 0.2533], ["S", "8b", 0.1001, 0.4094, 0.9342], ["S", "8b", 0.1883, 0.303, 0.1328], ["S", "8b", 0.1986, 0.4863, 0.3133], ["S", "8b", 0.2454, 0.2332, 0.3853], ["S", "8b", 0.2473, 0.0581, 0.0702]], "relaxed_in": "r²SCAN", "starting_structure": "a measured one from the Crystallography Open Database"}, "ground_state": {"method": "r²SCAN", "program": "our DFT code", "energy_above_hull_meV_per_atom": 0, "band_gap_eV": 2.57, "band_gap_with_spin_orbit_eV": 2.52, "magnetic_order_without_4f_moments": "none"}, "notes_on_the_results": {"notes": ["At their nearest, the two edges' k-points lie 0.15 Å⁻¹ apart.", "The gap with spin–orbit coupling is HSE06's, less the 0.05 eV that the coupling takes from the gap in VASP's r²SCAN on this structure. That is only an estimate. The least direct gap with it is estimated in the same way. The coupling can't be added in our DFT code, since our PAW files with 4f electrons in the core are only scalar-relativistic."]}, "run_times": {"this_property": ["Our DFT code, HSE06 single point with band energies (60 atoms, 4 k-points, bands at 4 k-points): 20 min on 32 vCPUs (AMD EPYC)."]}}